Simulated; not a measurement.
{"formula": "LiLa2HO3", "space_group": "Immm", "property": "relaxed structure and formation energy", "method": {"name": "r²SCAN", "program": "dft", "known_error": "On oxides and halides in our tests, it missed measured formation enthalpies by 0.07 eV per atom and volumes by 1% on average. Its competing phases and elements may have used one too. Put on one zero, their energies agreed within 0.13 meV per atom in nine of ten, but about one magnetic run in fifty ended in another state."}, "notes": ["A learned potential took the relaxation's first steps, and DFT finished it. No distortion of lower symmetry was looked for, except any that an order of spins or orbitals brings, so the crystal may be unstable against one.", "The hull is built from a list of measured and predicted phases of these elements, in the same method. Most of those were relaxed by a learned potential and then loosely by DFT, which in a few left the potential's cell as it was.", "A label such as O1 counts that element's sites, in the structure's order.", "Our list of phases has no other structure of this formula, so none was compared.", "The gap in r²SCAN is typically 20 to 30% too narrow, by our tests."], "structure": {"cell": {"a": 3.569, "b": 3.77, "c": 12.906}, "sites": [["Li", "2a", 0, 0, 0], ["La", "4i", 0, 0, 0.3636], ["O", "2d", 0.5, 0, 0.5], ["O", "4i", 0, 0, 0.1768], ["H", "2b", 0, 0.5, 0.5]], "relaxed_in": "r²SCAN", "before_relaxation": {"source": "a calculated one from the Materials Project", "space_group": "Immm", "cell": {"a": 3.582, "b": 3.798, "c": 12.931}, "sites": [["Li", "2a", 0, 0, 0], ["La", "4i", 0, 0, 0.3634], ["O", "2d", 0.5, 0, 0.5], ["O", "4i", 0, 0, 0.1772], ["H", "2b", 0, 0.5, 0.5]]}}, "values": {"formation_energy_eV_per_atom": -2.788, "energy_above_hull_meV_per_atom": 0, "cohesive_energy_eV_per_atom": 5.69, "band_gap_eV": 2.36, "gap_is_direct": false, "least_direct_gap_eV": 3.11, "density_g_per_cm3": 6.38, "volume_Å3_per_atom": 12.41, "magnetic_order": "none", "dimensions_of_bonding": 3, "is_polar": false, "nearest_neighbours_Å": {"Li–H": 1.78, "Li–O": 1.89, "La–O": 2.41}, "neighbours": {"Li": "2 H at 1.78 Å and 4 O (2 at 1.89 and 2 at 2.28 Å, the nearest two 180° apart) [LiH₂O₄ octahedron, uneven bonds]", "La": "7 O (1 at 2.41, 2 at 2.51 and 4 at 2.65 Å) and 2 H at 2.58 Å", "O1": "2 Li at 1.89 Å (180° apart) and 4 La at 2.51 Å", "O2": "1 Li at 2.28 Å and 5 La (1 at 2.41 and 4 at 2.65 Å)", "H": "2 Li at 1.78 Å (180° apart) and 4 La at 2.58 Å"}, "shortest_distances_of_other_pairs_Å": {"Li–La": 3.14, "La–La": 3.52, "Li–Li": 3.57}, "lowest_mixture_of_other_formulas": [{"formula": "LaHO", "space_group": "P4/nmm", "share_of_atoms": 0.429, "formation_energy_eV_per_atom": -2.406, "structure_is_from": "the Materials Project"}, {"formula": "La2O3", "space_group": "P-3m1", "share_of_atoms": 0.357, "formation_energy_eV_per_atom": -3.683, "structure_is_from": "the Materials Project"}, {"formula": "Li2O", "space_group": "Fm-3m", "share_of_atoms": 0.214, "formation_energy_eV_per_atom": -1.982, "structure_is_from": "the Materials Project"}], "energy_above_that_mixture_meV_per_atom": -17}, "measured": ["Measured: density 6.4 g/cm³ (orthorhombic, approximate value)."], "notes_on_the_results": {"notes": ["Through its 4 O and 2 H, Li shares faces with 8 La, and corners with 4 Li (Li–H/O–Li 180°) and 2 La. Through its 7 O and 2 H, La shares faces with 4 Li and 5 La, edges with 4 La, and corners with 1 Li and 8 La.", "The formation energy is relative to bcc Li, double hcp La, O₂ molecules and H₂ molecules.", "The relaxed crystal is itself among the listed phases, one from the Materials Project, and the Materials Project or the COD lists a sample in its space group.", "No moments survive from a start with parallel spins.", "The band gap is indirect, from the zone-boundary point k = (0, 0.5, 0.5) to a point near k = (0, 0, 0.51). The least direct gap lies at the zone-boundary point k = (0, 0, 1). Here k is in the reciprocal axes of the conventional cell."]}, "run_times": {"relaxation_and_ground_state": ["r²SCAN single point, 2 runs (7 atoms): 6 s (144 k-points, spin-polarised) and 8 s (480 k-points) on 4 vCPUs (AMD EPYC).", "r²SCAN relaxation (7 atoms, 144 k-points, 6 steps): 9 s on 4 vCPUs (AMD EPYC).", "r²SCAN single point with band energies, 2 runs (7 atoms, 100 k-points): 5 s (bands at 17 k-points) and 7 s (bands at 111 k-points) on 4 vCPUs (Intel Xeon).", "Together these used 2.3 vCPU-minutes."]}}